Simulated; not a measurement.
{"formula": "LaMg5Ga2", "space_group": "Immm", "property": "optical response and colour of a metal", "method": {"name": "r²SCAN", "program": "dft", "known_error": "In our tests on 21 metals, its reflectance near 633 nm missed the measured one by 4 percentage points in the median, but by 19 to 28 in copper, TiN and AuAl₂, and in an earlier test by 38 in VN."}, "notes": ["The spectrum is that of independent particles, without local fields or spin–orbit coupling. The free electrons' damping isn't calculated, but taken as 0.1 eV. The transitions between bands are smeared by 0.1 eV, and their lifetimes, which would smooth peaks and dips, are left out.", "A reflectance is a flat surface's at normal incidence, and the colour is that of its mirror reflection in daylight. They and ε are means over polarisations. The film is free-standing and has that mean ε, and the sunlight is AM1.5G. The sphere is far smaller than the wavelength, and a value for a range is a mean over photon energy.", "r²SCAN misplaces the f levels of La, so the transitions from or to them are unreliable.", "The lowest plasmon is taken as the first energy at which ε₁ rises through zero with an ε₂ under 2, or under 5 if that zero is sharp. The strongest peak of energy loss can lie far higher. Over 8 eV ε₁ often grazes zero, so the plasmon can be many eV wide, and another zero could have counted. Its energy hasn't been tested against measurement."], "structure": {"cell": {"a": 4.365, "b": 8.179, "c": 10.327}, "sites": [["La", "2a", 0, 0, 0], ["Mg", "2d", 0.5, 0, 0.5], ["Mg", "8l", 0, 0.1823, 0.3441], ["Ga", "4j", 0.5, 0, 0.2317]], "relaxed_in": "r²SCAN", "starting_structure": "a calculated one from the Alexandria database"}, "values": {"unscreened_plasma_energy_of_free_electrons_eV": 3.97, "least_unscreened_plasma_energy_over_polarisations_eV": 3.71, "polarisation_of_plasmon_and_onset": "along a", "lowest_plasmon_eV": 12.06, "interband_onset_eV": null, "reflectance_percent": {"450 nm": 65, "550 nm": 65, "633 nm": 62, "650 nm": 63}, "permittivity_at_633_nm": {"ε1": -6.2, "ε2": 25}, "interband_ε2": {"0.5 eV": 45, "0.75 eV": 30, "1 eV": 35, "1.25 eV": 40, "1.5 eV": 38, "2 eV": 25, "3 eV": 12, "5 eV": 3.0}, "plasmonic_quality_−ε1/ε2_at_633_nm": 0.25, "colour_CIELAB": {"L*": 84, "a*": -2, "b*": -1, "C*": 2}, "sunlight_absorbed_by_an_opaque_piece_percent": 36, "daylight_through_a_10_nm_film_percent": 18, "width_of_hyperbolic_range_eV": 0.0, "absorption_of_a_small_sphere_in_water_um2_per_um3": {"400 to 700 nm": 14, "700 to 1350 nm": 3.9}, "mean_interband_ε2_from_800_to_2500_nm": 36}, "ground_state": {"method": "r²SCAN", "program": "dft", "energy_above_hull_meV_per_atom": 29, "magnetic_order": "none"}, "notes_on_the_results": {"notes": ["The free electrons' plasma energy is 3.97 eV (4.2 along a, 3.7 along b and 4.0 along c). The plasmon is given for light polarised along a, where the crystal conducts best. That polarisation's ε₁ first rises through zero at 0.82 eV, but with an ε₂ of 29 that is too damped to count as a plasmon. The lowest zero that is sharp, or has little loss, is the plasmon at 12.06 eV.", "Up to 8 eV, the mean ε₂ of the transitions between bands has a local peak of 41 at 1.3 eV. For light polarised along a, the ε₂ of the transitions between bands is already over 1 at 0.3 eV, the lowest energy that is looked at, so no onset is given. A clear window, in which it stays under 1 just above the plasmon, is looked for only where the plasmon lies under 5 eV.", "At 633 nm, depending on the polarisation, it reflects 60% along a, 68% along b and 59% along c, a contrast of 9 points.", "The absorption of a small sphere of it in water has no strong, clear peak between 0.5 and 5 eV, but rises to 120 μm² per μm³ by 5 eV. The sphere's plasmon needs ε₁ near −3.5 and a small ε₂.", "From 1.34 eV to 1.45 eV, ε₁ is negative for one polarisation and positive for another. But to count as hyperbolic it has to be larger in size than ε₂ in both, and no such range is 0.05 eV wide. Within that stretch it comes nearest at 1.38 eV, where ε is 1.7 + 37i along a, −2.4 + 49i along b and −0.79 + 38i along c."]}, "run_times": {"this_property": ["r²SCAN single point with independent-particle optics (8 atoms, 360 k-points, 109 bands, k·p interpolation between the k-points): 59 s on 4 vCPUs (AMD EPYC 9R45)."]}}